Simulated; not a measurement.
{"series": "Core levels after adsorption of compounds of Hf on TiN(111), with a full layer of O in the places of the next N, and H on one O in three", "what_changes": "the ligands", "about": "These values are gathered from the members' own records, and the series may have further members that aren't given here. A pair of members is compared in the methods that have both. The methods disagree on it if two put it in opposite orders, each by more than any stated margin, and it's otherwise too close to tell if one is within that margin. Signs are counted likewise. A percentage is null where the mean size is within the margin. Agreement between methods doesn't show that they're right.", "quantities": [{"quantity": "Hf 4f7/2 binding energy from the Fermi level, in eV", "methods_and_checks": ["Plane-wave PAW DFT in VASP 6.6.1, as the difference of total energies with and without a core hole, corrected on a surface for the hole's periodic images. Each functional takes the same structure, which r²SCAN+rVV10 in our DFT code relaxed, mostly from a learned potential's proposal. Each element's binding energies are tied to one measured line, so the functionals' agreement on their size shows little, and it's their changes between members that test them. The runs have a frozen core, and on our test molecules r²SCAN's 2p shifts of Al, Si, P and S were on average 6 to 7% larger than all-electron PySCF's, by up to 0.6 eV, and some metals' were off by as large a share or more. A small shift whose initial- and final-state parts nearly cancel can be off by a larger one. A member with unlike atoms of an element gives the sort that its note names. Unless the quantity names an element, that atom can be of another element from one member to the next, as the one that binds comes first. Outside metals each face has its own zero, its vacuum level, so a change of binding energy between faces includes that of their potentials, and spectra wouldn't show it as it stands. Members can differ in their site and coverage, and their own records have the known errors."], "members": [{"member": "HfF4", "note": "4f7/2 of Hf in HfF4, bonded to 4 F, and to O of the surface; its sort is unchecked against measurements", "r²SCAN": 17.58, "RPBE": 17.33, "PBEsol": 17.2}, {"member": "HfCl4", "note": "4f7/2 of Hf in HfCl4, bonded to 4 Cl, and to O of the surface; its sort is unchecked against measurements", "r²SCAN": 16.91, "RPBE": 16.66, "PBEsol": 16.52}, {"member": "HfBr4", "note": "4f7/2 of Hf in HfBr4, bonded to 4 Br, and to O of the surface; its sort is unchecked against measurements", "r²SCAN": 16.84, "RPBE": 16.58, "PBEsol": 16.47}, {"member": "HfI4", "note": "4f7/2 of Hf in HfI4, bonded to 4 I, and to O of the surface; its sort is unchecked against measurements", "r²SCAN": 16.66, "RPBE": 16.42, "PBEsol": 16.34}, {"member": "Hf(OMe)4", "note": "4f7/2 of Hf in Hf(OMe)4, bonded to 4 O, and to O of the surface; its own record has a doubt; its sort is unchecked against measurements. With a hole in every cell the work function is under 2 eV, so the species probably draws too many electrons.", "r²SCAN": 17.0, "RPBE": 16.78, "PBEsol": 16.62}], "agreement": {"margin": 0.1, "all methods": {"on_each_member's_sign": {"agree": 5, "disagree": 0}, "on_each_pair's_order": {"agree": 8, "disagree": 0, "too_close_to_tell": 2}}, "RPBE against r²SCAN": {"on_each_member's_sign": {"agree": 5, "disagree": 0}, "on_each_pair's_order": {"agree": 8, "disagree": 0, "too_close_to_tell": 2}, "mean_difference": -0.244, "mean_absolute_difference_as_percent_of_the_mean_size": 1.4, "mean_absolute_difference_in_changes_between_members_as_percent_of_their_mean_size": 4.5}, "PBEsol against r²SCAN": {"on_each_member's_sign": {"agree": 5, "disagree": 0}, "on_each_pair's_order": {"agree": 8, "disagree": 0, "too_close_to_tell": 2}, "mean_difference": -0.368, "mean_absolute_difference_as_percent_of_the_mean_size": 2.2, "mean_absolute_difference_in_changes_between_members_as_percent_of_their_mean_size": 7.5}}}, {"quantity": "shift of the named atom's line from the free molecule's, in eV", "methods_and_checks": ["Plane-wave PAW DFT in VASP 6.6.1, as the difference of total energies with and without a core hole, corrected on a surface for the hole's periodic images. Each functional takes the same structure, which r²SCAN+rVV10 in our DFT code relaxed, mostly from a learned potential's proposal. Each element's binding energies are tied to one measured line, so the functionals' agreement on their size shows little, and it's their changes between members that test them. The runs have a frozen core, and on our test molecules r²SCAN's 2p shifts of Al, Si, P and S were on average 6 to 7% larger than all-electron PySCF's, by up to 0.6 eV, and some metals' were off by as large a share or more. A small shift whose initial- and final-state parts nearly cancel can be off by a larger one. A member with unlike atoms of an element gives the sort that its note names. Unless the quantity names an element, that atom can be of another element from one member to the next, as the one that binds comes first. Outside metals each face has its own zero, its vacuum level, so a change of binding energy between faces includes that of their potentials, and spectra wouldn't show it as it stands. Members can differ in their site and coverage, and their own records have the known errors."], "members": [{"member": "HfF4", "note": "4f7/2 of Hf in HfF4, bonded to 4 F, and to O of the surface; counted from free HfF4's Hf bonded to 4 F; its sort is unchecked against measurements", "r²SCAN": -4.15, "RPBE": -4.12, "PBEsol": -4.09}, {"member": "HfCl4", "note": "4f7/2 of Hf in HfCl4, bonded to 4 Cl, and to O of the surface; counted from free HfCl4's Hf bonded to 4 Cl; its sort is unchecked against measurements", "r²SCAN": -3.88, "RPBE": -3.91, "PBEsol": -3.81}, {"member": "HfBr4", "note": "4f7/2 of Hf in HfBr4, bonded to 4 Br, and to O of the surface; counted from free HfBr4's Hf bonded to 4 Br; its sort is unchecked against measurements", "r²SCAN": -3.56, "RPBE": -3.55, "PBEsol": -3.46}, {"member": "HfI4", "note": "4f7/2 of Hf in HfI4, bonded to 4 I, and to O of the surface; counted from free HfI4's Hf bonded to 4 I; its sort is unchecked against measurements", "r²SCAN": -3.15, "RPBE": -3.15, "PBEsol": -3.06}, {"member": "Hf(OMe)4", "note": "4f7/2 of Hf in Hf(OMe)4, bonded to 4 O, and to O of the surface; counted from free Hf(OMe)4's Hf bonded to 4 O; its own record has a doubt; its sort is unchecked against measurements. With a hole in every cell the work function is under 2 eV, so the species probably draws too many electrons.", "r²SCAN": -1.04, "RPBE": -1.12, "PBEsol": -1.03}], "agreement": {"margin": 0.1, "all methods": {"on_each_member's_sign": {"agree": 5, "disagree": 0}, "on_each_pair's_order": {"agree": 10, "disagree": 0}}, "RPBE against r²SCAN": {"on_each_member's_sign": {"agree": 5, "disagree": 0}, "on_each_pair's_order": {"agree": 10, "disagree": 0}, "mean_difference": -0.014, "mean_absolute_difference_as_percent_of_the_mean_size": 1.0, "mean_absolute_difference_in_changes_between_members_as_percent_of_their_mean_size": 3.7}, "PBEsol against r²SCAN": {"on_each_member's_sign": {"agree": 5, "disagree": 0}, "on_each_pair's_order": {"agree": 10, "disagree": 0}, "mean_difference": 0.066, "mean_absolute_difference_as_percent_of_the_mean_size": 2.1, "mean_absolute_difference_in_changes_between_members_as_percent_of_their_mean_size": 3.0}}}]}